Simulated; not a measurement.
{"step": "TiCpCl3* → Ti(cyclo[CCHCHCHCH])Cl3* + H*", "covered_by": "Ti*, 25 in the cell, or 17.9 a nm²", "abbreviations": {"Cp": "cyclopentadienyl, C5H5"}, "face": "Al₃Ti(110)", "about": "Part of a network of reactions for the thermal atomic layer deposition of Al3Ti on itself. The slab was cut from the crystal at rev-vdW-DF2's lattice (a = 3.833, c = 8.610 Å), and is 8.1 Å thick, with its lowest 57% of atoms held and Al outermost. In rev-vdW-DF2 it had the lowest surface energy of 23 endings of 9 low-index faces that aren't polar, each in its smallest cell, at chemical potentials midway between those of the film's equilibria with its two neighbouring solids. In rev-vdW-DF2's tests of this slab with Cl, CO and an adatom, a finer k-mesh than the energies' moved an energy of adsorption by up to 0.03 eV (1.9%), a wider cell (where the site was the same) by 0.007 eV (0.5%), and more held layers by 0.07 eV (4.5%), where the percentages are of those energies' mean size.", "method": "Plane-wave PAW DFT in our DFT code. rev-vdW-DF2 made the structures and vibrations, from starts that learned potentials proposed, and r²SCAN+rVV10, optB88-vdW and RPBE are single points on those structures. optB88-vdW is close kin to rev-vdW-DF2, so their agreement shows little. RPBE has no dispersion, so it binds large fragments too weakly, to the slab and to each other. A star marks what is adsorbed. Energies are electronic, with no zero-point energy unless they say so. PET-MAD ran with D3 dispersion. The slab is Al66Ti18, with its lowest 48 atoms held, in a cell of 1.40 nm² by 30 Å, with a dipole correction. Its k-mesh is 2×2 shifted for structures and 3×3 shifted for energies, which are extrapolated from a Gaussian smearing of 0.2 eV. Each energy had a search for lower electronic states. rev-vdW-DF2's also tested for a magnet, and the other methods have spin only where it found one. But r²SCAN+rVV10, which favours magnets, was tried with spin on this layer in any case. In a bond or a structure the slab's atoms are marked (s) and the layer's (l), and z is from the slab's highest atom under the layer alone. Atoms count as bonded within 1.22 times the sum of their covalent radii plus 0.1 Å, and hollows of different stacking aren't told apart. Wavenumbers are with the slab held still, so by the reduced mass the stretch of a bond to one of its atoms is too low, by up to about half where that atom is much the lighter. The layer is held still too, so the stretch of a heavy atom's bond to one of its light atoms can be several times too low. The layer serves as the surface. Its atoms stay near their places in the lowest arrangement found in which all touch the slab, and none of the slab's moves by over about 1.8 Å. Each energy is taken against that layer alone. Whatever the equation names is added to the whole layer. Whether such a layer would form, or last at a process's temperature, isn't tested here. Each reactant and product is at its lowest found, in a cell of its own with the whole layer.", "the_layer_alone_in_rev-vdW-DF2": {"copies_by_their_bonds": {"Ti to 1 Al": 11, "Ti to 4 Al and 1 Ti": 6, "Ti to 5 Al": 6, "Ti to 2 Al": 2}, "contacts_of_bonding_length_between_copies": {"Ti–Ti": 77}, "it_rebuilds_the_face": "It moves atoms of the slab by up to about 1.1 Å."}, "search": "The learned potential PET-MAD began 36 scans and 80 guesses with the bonds half made, and refined the lowest. DFT tried 4 of its lowest paths, and a lower one may exist. Moves between sites are taken to be faster than the step.", "known_errors": ["Against 15 barriers of small molecules on Ru, Rh, Ir and NiAl, derived from measurements (three are those of functionals that match molecular beams, one of them RPBE), the mean absolute error was 0.41 eV (46% of the mean size) in rev-vdW-DF2, 0.50 (55%) in r²SCAN+rVV10, 0.35 (39%) in optB88-vdW and 0.16 (18%) in RPBE. On average rev-vdW-DF2 put the 7 from the gas 0.56 eV (77%) too low, the 5 splittings on the surface 0.29 eV (31%) too low and the 3 recombinations 0.28 eV (22%) too high. In rev-vdW-DF2, 29 differences between them of over 0.2 eV (0.87 on average) were 58% off, and 86% had the right sign. So rev-vdW-DF2 missed our pass mark (0.2 eV and 25%, with differences under 50% off and 85% right in sign). RPBE met it. Trends between faces are barely tested. No measured case had a halogen, a precursor or a large ligand, or was on Mo or a silicide.", "In all 26 whole reactions that were checked against tabulated enthalpies (of metal halides, carbonyls and RuO₄), all four methods put the way from the gaseous precursor to the film too far uphill, by a mean 1.6 to 1.9 eV a molecule (47% to 57% of the mean size). Their spread doesn't show this error, and how it's shared among the steps is unknown.", "That check is of clean faces. Among spectators only two values were checked, water's binding among O on Ru and CO's barrier to burning among O on Rh (with 0.44 of a layer, against the measured 0.5), and the mean absolute error was 0.18 eV (20% of the mean size) in rev-vdW-DF2, 0.33 (37%) in r²SCAN+rVV10, 0.18 (21%) in optB88-vdW and 0.27 (30%) in RPBE. These are too few for a pass.", "A lower arrangement may exist. A fragment that is no step's reactant has seldom had such a start.", "Of 161 random states and tops on covered faces, a search twice as long from another seed found one lower by over 0.1 eV for 29 (18%), by 1.12 eV at most, and only a higher one for 25. It found one for 1 of the 2 that had none.", "In 14 random cases with no spin in the narrower cells, VASP's r²SCAN+rVV10 gave the saddles' heights over their two ends within 0.008 eV of this program's on average (1.0% of their mean size), and 0.04 eV at worst."], "outcome": "On the lowest proposed path DFT couldn't converge this step's saddle, so the barrier is only an estimate, which may be too high or too low. The top is no stationary point: DFT relaxed it with its reacting coordinates held where PET-MAD's path was highest, and with springs on any other bond within the adsorbate that was about to part. ", "top_above_the_reactants_eV": {"clean": {"rev-vdW-DF2": 1.0, "r²SCAN+rVV10": 1.03, "optB88-vdW": 1.14, "RPBE": 1.69}}, "top_above_the_free_molecule_eV": {"clean": {"rev-vdW-DF2": 0.08, "r²SCAN+rVV10": -0.09, "optB88-vdW": 0.07, "RPBE": 1.58}}, "in_rev-vdW-DF2": {"apart": {"TiCpCl3*": "Ti to 3 Ti; C to 1 Ti; Cl to 2 Ti (×2); Cl to 3 Ti", "H*": "H to 3 Ti"}, "at_the_top": {"bonds_to_the_slab_Å": {"Ti1–Ti(l)": [2.97, 3.01, 3.06, 3.15, 3.3], "C2–Ti(l)": [2.3], "H3–Ti(l)": [2.06], "C4–Ti(l)": [2.31, 2.33], "H5–Ti(l)": [1.98, 2.09], "Cl12–Ti(l)": [2.46, 2.59], "Cl13–Ti(l)": [2.38, 2.61], "Cl14–Ti(l)": [2.44, 2.47, 2.56]}, "own_bonds_Å": {"Ti1–C2": 2.26, "Ti1–C4": 2.21, "C2–C4": 1.46, "C4–H5": 1.34, "Ti1–C6": 2.37, "C4–C6": 1.44, "Ti1–C8": 2.44, "C6–C8": 1.42, "Ti1–C10": 2.41, "C2–C10": 1.42, "C8–C10": 1.41, "Ti1–Cl12": 2.83, "Ti1–Cl13": 2.56, "Ti1–Cl14": 2.55}, "bader_charge_e": "not given, as its basins were doubtful", "work_function_eV": {"the_layer_alone": 3.64, "with_it": 3.56}, "wavenumbers_cm-1": "668i 76 84 95 104 142 150 160 179 185 199 208 220 245 253 264 282 329 396 549 594 633 774 777 817 834 867 909 1017 1037 1075 1120 1184 1242 1306 1353 1386 1423 2668 3114 3129 3146", "structure_Å": "Ti1 0.00 0.00 3.49; C2 -1.82 -1.12 4.21; H3 -2.87 -1.14 3.83; C4 -0.73 -2.05 3.88; H5 -0.99 -3.17 3.19; C6 0.25 -1.88 4.92; H7 1.20 -2.42 4.99; C8 -0.15 -0.83 5.78; H9 0.42 -0.44 6.62; C10 -1.44 -0.40 5.38; H11 -2.04 0.36 5.87; Cl12 1.99 1.93 4.04; Cl13 -1.12 2.26 3.96; Cl14 2.25 -1.02 2.85; Ti(l) 0.55 2.50 1.97; Ti(l) -0.72 -0.06 0.57; Ti(l) -2.12 -1.84 2.05; Ti(l) 0.45 -2.61 1.95; Ti(l) -2.10 1.93 1.82; Ti(l) 3.18 2.32 1.92; Ti(l) 1.90 -0.09 0.59; Ti(l) 3.40 -2.97 1.96"}}, "notes": ["TiCpCl3* is bound differently on the clean face (Cl to 1 Al (×2)), so the two faces' values are of unlike states.", "The two faces' tops are bound in unlike ways, so their difference includes a change of path.", "Where a top lies below the reactants or the products, the barrier is only the rise to the higher of those."], "doubts": ["Some of these results are doubtful; see the notes after them."], "notes_on_the_results": {"doubts": ["TiCpCl3* moves distant atoms of the slab or the layer by up to 0.81 Å, so its energy may include a change of the face itself.", "TiCpCl3* has a moment in r²SCAN+rVV10 that differs from rev-vdW-DF2's by over 2 μB, so that energy may include the slab's own magnetism.", "TiCpCl3* had the program's warning on its electronic state: changed order, unconfirmed state.", "In rev-vdW-DF2 2 of 3 starts of TiCpCl3* didn't stay as they were. The lowest of those became TiCpCl* + 2 Cl*, 1.93 eV below the given state, which may be short-lived.", "On PET-MAD 84 of 112 starts of TiCpCl3* broke up, so it may split as it lands. Its state is only the lowest that stayed whole.", "TiCpCl3* on the clean face has a moment in r²SCAN+rVV10 that differs from rev-vdW-DF2's by over 2 μB, so that energy may include the slab's own magnetism.", "H* moves distant atoms of the slab or the layer by up to 0.86 Å, so its energy may include a change of the face itself.", "H* had the program's warning on its electronic state: changed order, unconfirmed state.", "The top moves distant atoms of the slab or the layer by up to 0.46 Å, so its energy may include a change of the face itself.", "The top has a moment in r²SCAN+rVV10 that differs from rev-vdW-DF2's by over 2 μB, so that energy may include the slab's own magnetism.", "The top had the program's warning on its electronic state: changed order, unconfirmed state.", "The layer alone had the program's warning on its electronic state: changed order.", "The clean face's top has a moment in r²SCAN+rVV10 that differs from rev-vdW-DF2's by over 2 μB, so that energy may include the slab's own magnetism."]}, "run_times": ["a search for a fragment's layers with the learned potential PET-MAD (114 atoms): 2,484 s on 16 vCPUs (AMD EPYC).", "anneals by molecular dynamics, and relaxations with a learned potential, and not DFT (109 atoms): 107 s on one shared H100.", "relaxations with a learned potential, and not DFT (109 atoms): 1 s on one shared H100.", "rev-vdW-DF2 relaxation of a slab in our DFT code, 3 runs (109 atoms): 214 to 333 s each on 16 vCPUs (AMD EPYC, Intel Xeon).", "rev-vdW-DF2 single point on a slab in our DFT code, with a search for lower electronic states, 3 runs (109 atoms): 84 to 785 s each on 16 vCPUs (AMD EPYC, Intel Xeon).", "a search for a fragment's poses with the learned potential PET-MAD (123 atoms): 2,309 s on 16 vCPUs (Intel Xeon).", "a search for a step's saddles with the learned potential PET-MAD (123 atoms): 5,619 s on 16 vCPUs (Intel Xeon).", "rev-vdW-DF2 search for a saddle and its ends in our DFT code, with the learned potential PET-MAD choosing the steps (123 atoms): 3,815 s on 16 vCPUs (AMD EPYC).", "r²SCAN+rVV10 single point on a slab in our DFT code, with a search for lower electronic states, 2 runs (109 to 123 atoms): 239 to 562 s each on 16 vCPUs (AMD EPYC, Intel Xeon).", "optB88-vdW single point on a slab in our DFT code, with a search for lower electronic states, 2 runs (109 to 123 atoms): 173 to 258 s each on 16 vCPUs (Intel Xeon).", "RPBE single point on a slab in our DFT code, with a search for lower electronic states, 2 runs (109 to 123 atoms): 85 to 107 s each on 16 vCPUs (Intel Xeon).", "r²SCAN+rVV10 single point on a slab in our DFT code, with a search for lower electronic states, 2 runs (109 to 123 atoms): 2,375 to 6,820 s each on 32 vCPUs (AMD EPYC, Intel Xeon).", "rev-vdW-DF2 single point on a slab in our DFT code, with a search for lower electronic states (123 atoms): 620 s on 32 vCPUs (Intel Xeon).", "rev-vdW-DF2 force constants of an adsorbate by finite differences in our DFT code, 3 runs (123 atoms): 1,901 to 3,656 s each on 16 vCPUs (Intel Xeon)."]}